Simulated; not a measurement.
{"formula": "Sr2NiRhO5", "space_group": "Cc", "property": "band gap", "method": {"name": "HSE06, without phonons or spin–orbit coupling", "program": "dft", "known_error": "In our tests on 44 magnetic insulators of 3d metals, HSE06 missed the measured gap, mostly an edge of absorption, by 0.7 eV on average, and was usually too wide."}, "notes": ["HSE06's band edges were sought on its k-mesh, at points where the ground state's bands lie at or near their edges, and where its own levels pointed to a narrower gap. So a place that symmetry doesn't fix is usually taken from those bands, and is only rough.", "An atomic sphere holds only a third to three quarters of a 4d or 5d ion's spin.", "Coordinates of k are in the reciprocal axes of the conventional cell.", "The remaining notes are on the crystal's structure and ground state.", "r²SCAN+U can choose the wrong magnetic order, or give one to a crystal that really has none.", "With a U, an order of the d orbitals can distort a crystal far more than it really does."], "caution": "Some of these results are doubtful; see the notes after them.", "values": {"band_gap_eV": 0.92, "gap_type": "indirect", "valence_top_at": "Γ", "conduction_bottom_at": "near k = (0.31, 0.5, 0.36)", "least_direct_gap_eV": 1.09, "least_direct_gap_at": "near k = (0.24, 0.3, 0.35)", "sizes_of_the_largest_moments_within_atomic_spheres_μB": {"Ni": 1.7, "Rh": 0.45, "O": 0.24}}, "structure": {"cell": {"a": 3.28, "b": 13.552, "c": 10.466, "beta": 90.38}, "sites": [["Sr", "4a", 0, 0.1002, 0], ["Sr", "4a", 0.0013, 0.1394, 0.3716], ["Ni", "4a", 0.0118, 0.4624, 0.2231], ["Rh", "4a", 0.0117, 0.2122, 0.6532], ["O", "4a", 0.0023, 0.2782, 0.034], ["O", "4a", 0.0074, 0.3616, 0.6788], ["O", "4a", 0.0153, 0.0659, 0.6278], ["O", "4a", 0.0207, 0.3103, 0.2724], ["O", "4a", 0.4933, 0.004, 0.3929]], "relaxed_in": "r²SCAN+U (U = 2.4 eV on Ni)", "starting_structure": "a calculated one from the Alexandria database"}, "ground_state": {"method": "r²SCAN+U", "program": "dft", "energy_above_hull_meV_per_atom": 107, "band_gap_eV": 0.24, "magnetic_order": "antiferromagnetic"}, "notes_on_the_results": {"notes": ["Those differ slightly, which adds to the error of any difference between the runs, and can by itself fail a check.", "HSE06 can hold up moments and open a false gap in a compound of a 4d or 5d metal that is really a metal, as many ruthenates and molybdates are.", "The remaining notes are on the crystal's structure and ground state.", "The crystal's relaxation began in space group Cmc2_1 with 18 atoms in the primitive cell, and didn't keep that symmetry.", "The ground state leaves out spin–orbit coupling, which is strong on Rh, and can change or remove the moments, and with them the order and any gap."]}, "run_times": {"this_property": ["HSE06 single point with band energies, 3 runs (18 atoms, 45 k-points, spin-polarised): from 3.0 min (bands at 16 k-points) to 3.8 min (bands at 19 k-points) on 16 vCPUs (Intel Xeon), summing to 10 min.", "PBEsol+U single point, 7 runs (18 atoms, 12 k-points, spin-polarised): 25 to 40 s each on 4 vCPUs (Intel Xeon), summing to 4.2 min.", "PBEsol+U search for the lowest filling of the orbitals (18 atoms, 12 k-points, spin-polarised, light settings): 3.4 min on 4 vCPUs (Intel Xeon).", "PBEsol+U single point (18 atoms, 12 k-points, spin-polarised): 6.2 min on 4 vCPUs (Intel Xeon).", "Together these used 3.7 vCPU-hours."]}}